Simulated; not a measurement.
{"formula": "K3(S2O7)(HSO4)", "space_group": "P2_1/c", "property": "orbital make-up of the electronic states", "method": {"name": "r²SCAN, with Löwdin's projections of the states", "program": "our DFT code", "known_error": "In our tests on 61 crystals, our DFT code and VASP agreed within 0.05 eV on a centre and 1 point on a share nine times in ten, but another choice of orbitals often changes a share by 10 to 60% of itself, and typically moves a centre by 0.1 eV, or by 0.3 for an early metal's d and 0.7 for a metal's p."}, "notes": ["Our DFT code projects the states on free atoms' orbitals, made orthogonal by Löwdin's method, and our own script averages over energy, so counts and shares are approximate.", "A shell's centre is the mean energy of the middle 80% of its filled states, over all its element's atoms, and its marks are the means around their 10% and 90% points. Its count includes its share of the bonds, so a formally empty shell has one too.", "Energies are from the valence-band top, and states are counted down to −12 eV, or −17 for K 3p. A shell may have gaps between its marks, so its centre is a mean and needn't be a level. Weight in a distant band can pull a mark far out, and the centre too.", "The shares of the highest filled and the lowest empty state are means over any states that are degenerate with them. Those within 0.3 eV can differ, since a flatter band nearby can outweigh that state.", "The remaining notes are on the crystal's structure and ground state.", "The gap in r²SCAN is typically 20 to 30% too narrow, by our tests."], "caution": "Some of these results are doubtful; see the notes after them.", "structure": {"cell": {"a": 13.286, "b": 8.186, "c": 9.677, "beta": 96.89}, "sites": [["K", "4e", 0.0608, 0.0782, 0.2684], ["K", "4e", 0.3124, 0.1149, 0.6486], ["K", "4e", 0.3305, 0.6401, 0.7904], ["H", "4e", 0.5052, 0.5896, 0.4006], ["S", "4e", 0.1019, 0.7288, 0.0111], ["S", "4e", 0.2087, 0.0289, 0.947], ["S", "4e", 0.4883, 0.2507, 0.4193], ["O", "4e", 0.0012, 0.6798, 0.9516], ["O", "4e", 0.1089, 0.5933, 0.4318], ["O", "4e", 0.1119, 0.7331, 0.6585], ["O", "4e", 0.1708, 0.1579, 0.8527], ["O", "4e", 0.1827, 0.6264, 0.971], ["O", "4e", 0.2242, 0.075, 0.093], ["O", "4e", 0.2909, 0.5643, 0.4011], ["O", "4e", 0.3922, 0.1699, 0.3759], ["O", "4e", 0.4234, 0.6482, 0.0884], ["O", "4e", 0.4863, 0.2097, 0.0791], ["O", "4e", 0.497, 0.0918, 0.8487]], "relaxed_in": "r²SCAN", "starting_structure": "a measured one from the Crystallography Open Database"}, "values": {"filled_shells": {"K 3p": {"electrons_per_atom": 6.0, "centre_eV": -10.78, "lower_mark_eV": -10.9, "upper_mark_eV": -10.6}, "H 1s": {"electrons_per_atom": 0.4, "centre_eV": -8.46, "lower_mark_eV": -10.1, "upper_mark_eV": -4.3}, "S 3p": {"electrons_per_atom": 1.3, "centre_eV": -6.12, "lower_mark_eV": -10.2, "upper_mark_eV": -3.6}, "O 2p": {"electrons_per_atom": 4.9, "centre_eV": -2.81, "lower_mark_eV": -6.8, "upper_mark_eV": -0.4}}, "shares_within_0.3_eV_of_the_valence_band_top_percent": {"O 2p": 99, "the rest": 1}, "shares_within_0.3_eV_of_the_conduction_band_bottom_percent": {"O 2p": 11, "S 3p": 2, "the rest": 87}, "shares_of_the_highest_filled_state_percent": {"O 2p": 99, "the rest": 1}, "shares_of_the_lowest_empty_state_percent": {"O 2p": 8, "S 3p": 1, "H 1s": 1, "the rest": 90}}, "ground_state": {"method": "r²SCAN", "program": "our DFT code", "energy_above_hull_meV_per_atom": 1, "magnetic_order": "none"}, "notes_on_the_results": {"notes": ["What a shell has below the lowest energy that is counted, as in the 2s bands of N, O and F, is left out, so its count can be short. That limit may run through a band here, so the marks and centres of H 1s and S 3p may depend on it.", "The highest energy at which K 3p holds most of the states is −10.61 eV, and the next band begins 0.50 eV above that.", "The rest of the states lies in shells that aren't named, such as most elements' outer s, or in no orbital, as between the atoms. At the conduction-band bottom it is so large that the named shells are a poor description. Most metals' empty p shells aren't projected on, so their neighbours' counts and shares take in part of that weight."]}, "run_times": {"this_property": ["Our DFT code, r²SCAN single point with density of states (72 atoms, 3×3×3 k-mesh, 210-point k-mesh for the density of states): 4.9 min on 16 vCPUs (AMD EPYC)."]}}